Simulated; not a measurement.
{"formula": "C8H13NO5S", "space_group": "Cmc2_1", "property": "band gap under pressure", "method": {"name": "r²SCAN+rVV10, from cells of slightly less and more volume with the shape and atoms relaxed, at 0 K", "program": "dft", "known_error": "In our tests of r²SCAN on nine mostly stiff crystals without moments, the gap's dE/d ln V was on average 1.0 eV from the measured one and its dE/dP 7 meV per GPa, though a soft crystal's error per GPa can be many times that."}, "notes": ["Its molecules, chains or layers are only weakly bound to one another, so the modulus, and any slope per GPa, is rough.", "The remaining notes are on the crystal's structure and ground state.", "In a crystal of molecules, the gap in r²SCAN+rVV10 was typically 35 to 45% narrower than by G₀W₀ in our tests."], "values": {"gap_slope_with_pressure_meV_per_GPa": -113, "gap_slope_with_log_volume_eV": 1.5, "least_direct_gap_slope_with_log_volume_eV": 1.27, "hydrostatic_bulk_modulus_GPa": 13.3}, "structure": {"cell": {"a": 19.293, "b": 8.072, "c": 6.377}, "sites": [["C", "8b", 0.0619, 0.2104, 0], ["C", "8b", 0.0704, 0.332, 0.1818], ["C", "8b", 0.1251, 0.2193, 0.8611], ["C", "8b", 0.2435, 0.1541, 0.8396], ["H", "4a", 0, 0.1813, 0.7452], ["H", "8b", 0.0606, 0.0842, 0.0651], ["H", "8b", 0.0705, 0.4613, 0.1312], ["H", "8b", 0.1165, 0.3048, 0.2744], ["H", "8b", 0.218, 0.4065, 0.4375], ["H", "8b", 0.2371, 0.0906, 0.69], ["H", "8b", 0.2412, 0.2178, 0.3113], ["O", "4a", 0, 0.1285, 0.4265], ["O", "8b", 0.1283, 0.2818, 0.6889], ["O", "8b", 0.1797, 0.1479, 0.9559], ["N", "4a", 0, 0.2496, 0.8799], ["S", "4a", 0, 0.3088, 0.368]], "relaxed_in": "r²SCAN+rVV10", "starting_structure": "a measured one from the Crystallography Open Database"}, "ground_state": {"method": "r²SCAN+rVV10", "program": "dft", "energy_above_hull_meV_per_atom": 234, "band_gap_eV": 3.72, "magnetic_order": "none"}, "notes_on_the_results": {"notes": ["With 2% less and more volume (steps of 0.02 in ln V), and the shape and atoms relaxed, the pressure changes by +0.29 and −0.25 GPa, which is a bulk modulus of 13.3 GPa. Each 1% of volume changes a by 0.31%, b by 0.46% and c by 0.23%.", "The r²SCAN+rVV10 gap changes by −30 meV when squeezed and by +30 meV when stretched, so dE/d ln V is 1.50 eV and dE/dP is −112.5 meV per GPa.", "The least direct gap changes by −25 meV when squeezed and by +26 meV when stretched, so its dE/d ln V is 1.27 eV and its dE/dP is −95.5 meV per GPa.", "The remaining notes are on the crystal's structure and ground state.", "Its volume ends 7% smaller than in the measured structure from which it began. The calculation leaves out thermal and zero-point expansion."]}, "run_times": {"this_property": ["r²SCAN+rVV10 relaxation in a fixed cell, 6 runs (56 atoms, 80 k-points): from 14 s (2 steps) to 69 s (9 steps) on 16 vCPUs, summing to 4.0 min.", "r²SCAN+rVV10 single point with band energies, 3 runs (56 atoms, 24 k-points, bands at 27 k-points): 9 to 14 s each on 16 vCPUs, summing to 33 s.", "Together these used 73 vCPU-minutes."]}}